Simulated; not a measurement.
{"formula": "Cu3PSe2S2", "space_group": "Pmn2_1", "property": "self-trapping of a carrier as a small polaron", "of": {"carrier": "hole"}, "method": {"name": "r²SCAN supercell at one k-point, searched from several distortions in PBEsol, with the carrier's self-interaction avoided by taking its energy from an orbital of the distorted, neutral cell and its forces from a run with a twentieth of it", "program": "VASP 6.6.1, with our DFT code for the permittivities", "known_error": "In 34 cases in oxides and halides, of which only three were free holes, it agreed with measurement on whether a carrier traps itself."}, "notes": ["Only a few of the crystal's bonds and sites were distorted, so a trap elsewhere isn't ruled out.", "The remaining notes are on the crystal's structure and ground state.", "r²SCAN puts Cu's and Ag's filled d levels too high, so such a compound's gap is typically 0.6 to 1.1 eV too narrow, and can close."], "values": {"trapping_energy_eV": 0.0}, "structure": {"cell": {"a": 7.371, "b": 6.509, "c": 6.238}, "sites": [["Cu", "2a", 0, 0.1721, 0], ["Cu", "4b", 0.2476, 0.3406, 0.4621], ["P", "2a", 0, 0.8188, 0.492], ["Se", "2a", 0, 0.1435, 0.6127], ["Se", "2a", 0, 0.8241, 0.1311], ["S", "4b", 0.2348, 0.6623, 0.6016]], "relaxed_in": "r²SCAN", "starting_structure": "a calculated one from the Materials Project"}, "ground_state": {"method": "r²SCAN", "program": "our DFT code", "energy_above_hull_meV_per_atom": 19, "magnetic_order": "none"}, "notes_on_the_results": {"notes": ["The supercell has 64 atoms, and its images lie 11.6 Å apart. In that cell, at one mean-value k-point, away from Γ, VASP relaxed seven starting distortions with PBEsol, in which none bound the hole, and then the likeliest of them with r²SCAN. In r²SCAN, at that k-point, the undistorted cell's highest filled orbital is 57% on Cu, 32% on Se and 10% on S, counting only what lies within spheres about the atoms.", "No self-trapped hole was found. From the likeliest starting structure it spread too far to count as localised in both functionals, even when the forces that it exerts on the atoms were artificially increased. So the trapping energy is given as 0. A large polaron, wider than the cell, isn't ruled out.", "A starting distortion around a single atom was calculated for Cu, Se and S, and for no other element. A lower state may have been missed, since the starting structures covered one of the two sites of Se."]}, "run_times": {"this_property": ["Our DFT code, r²SCAN single point (16 atoms, 36 k-points): 16 s on 4 vCPUs (Intel Xeon Platinum 8488C).", "Our DFT code, r²SCAN DFPT Γ-point phonons, permittivity and Born charges with their ground state (16 atoms, 96 k-points, 504-point k-mesh for the density and further k-points of its own for the field's response): 4.5 min on 16 vCPUs (AMD EPYC)."]}}